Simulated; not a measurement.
{"series": "Guests making the same hops into vacancies of amorphous Ta₅₀Si₂₀N₃₀, in which only the guest changes", "guest": "Au", "host": "amorphous Ta₅₀Si₂₀N₃₀", "what": "One Au atom on a site of Ta, hopping into a vacancy of that site's element beside it. A real glass needn't diffuse by vacancies, which can close up, above all when it's warm.", "method": "Plane-wave PAW DFT in our DFT code, in neutral cells at the host's own lattice, with a Gaussian smearing of 0.1 eV and no vibrational terms. r²SCAN relaxed the atoms to about 0.025 eV/Å, and ran climbing-image elastic bands to 0.06, at the one k-point (¼, ¼, ¼) and without the program's default test that a top has only one unstable direction. Its energies are single points with a search for lower electronic states, on a shifted 2×2×2 mesh, with a smooth cutoff centred on 510 eV, and are extrapolated to no smearing. PBEsol and RPBE have the same structures, scaled to the host's volume in that functional, with no relaxation or search of their own, so a very low barrier can come out negative. They start from r²SCAN's state, or for a foreign guest from V to Ni afresh, with a moment on it.", "search": "The learned potential PET-MAD-S 1.6 tried 24 random vacancies, each with up to three of its nearest like atoms. 23 stayed open at both ends of a hop with a barrier, and each took its easiest such hop. r²SCAN ran 12 of them for the host's own atom, and these are among those that it confirmed. So they aren't a fair sample of all its sites, and probably favour that atom over a guest. A guest starts from that atom's band. The potential also relaxed three bowed paths for it, and r²SCAN ran the lowest that went another way, if that was about as low. Other neighbours' hops, and the vacancy's way back round the guest, weren't tried.", "definitions": "The substitution energy is that of exchanging a host atom for the guest, with both elements as reservoirs. It and the binding count from any lower state to which the host relaxed once its atom was put back (host_settled_by_eV). A vacancy's formation energy is against its own element too. The binding is positive where the guest makes the vacancy cheaper to form. The barrier is the path's top over its start. The activation over the host's own atom is the guest's barrier, less that atom's on the same hop and less the binding. An element's reference is its crystal, relaxed in each functional: face-centred cubic Au; body-centred cubic Ta. A rate is (kT/h) exp(−barrier/kT), with that prefactor assumed, for a guest that is already at the start. It ignores the hop back, and so is no rate of diffusion. Neighbours lie within 0.45 Å of the sum of the two covalent radii. Charges and volumes are Bader's, and are null where the program warned of unstable basins at or beside the guest, and for Be, whose charges proved erratic. Moments are Hirshfeld's, and in a host that is otherwise no magnet a small one on the cell alone may be an artefact. atoms_near lists those within 3.6 Å of the guest, by their x, y and z from it in Å. band is at the one k-point, and gives each image's distance of the guest from its start in Å, and its energy in eV. Of the other bands, an unfinished one was usually stopped as too high, so its top is no saddle, and one to no well ends under 0.05 eV below its top. band's_warnings are the program's own codes. estimated_change_at_a_relaxed_volume_eV comes from the pressures and the bulk modulus, and isn't included in any value.", "lab_check": "This sort of host hasn't been checked. In metallic glasses, changes between guests in the main method's mean activation over the host's own atom missed those in measured activation energies of diffusion by 105% of their size.", "known_errors": "Sites differ, and one guest's barriers in one host scatter by a median 60% of their mean. A missed path leaves a barrier too high. Twice as many bowed paths from another seed moved 48 barriers by a mean of 0.000 eV (0.0% of their mean size). Going from the one k-point to the mesh moved 1309 barriers of voids and vacancies by a mean of 0.05 eV (5% of their mean size), and a 3×3×3 mesh then moved 16 voids' barriers by a mean of 0.02 eV (1% of their mean size). VASP's r²SCAN, on the same structures, differed from 23 barriers by a mean of 0.005 eV (0.5% of their mean size). The test of a top's order left 13 voids' barriers unchanged, 12 of them in metallic glasses. Three more, in trial cells of nitrides, gave no comparison, as the repeat found a lower start. No larger cell was tried.", "the_host": {"cells": "3 periodic cells with no surface, chosen from four or five for a low energy and no strong Bragg peak, though so small a cell can be partly ordered or demixed. Learned potentials quenched them from the melt (NEP89, under 1 GPa, at about 9, 30 and 100 K/ps), with springs to keep hot anions from pairing. The learned PET-MAD-S 1.6 annealed each briefly and kept whichever of 750 or more local disturbances, swaps of unlike atoms among them, lowered it, and r²SCAN relaxed it to about zero stress. Such a glass can still settle further, and a deposited film can be more porous, less pure or crystalline.", "atoms_in_a_cell": {"N": 33, "Si": 22, "Ta": 55}, "in_r²SCAN_without_spin": {"density_g_cm3": 12.28, "one_cell's_rough_bulk_modulus_GPa": 220, "states_at_the_Fermi_level_per_eV_and_atom": 0.37, "mean_Bader_charges_e": {"N": -1.72, "Si": -0.85, "Ta": 1.37}}}, "over_the_hops": {"on_Ta_sites": {"substitution_energy_eV": {"count": 4, "mean": {"r²SCAN": 2.16, "PBEsol": 2.09, "RPBE": 1.91}, "r²SCAN's_range": [1.81, 2.44], "r²SCAN's_standard_error": 0.13, "methods'_agreement_beyond_0.05_eV": {"on_each_member's_sign": {"agree": 4, "disagree": 0}, "on_each_pair's_order": {"agree": 5, "disagree": 0, "too_close_to_tell": 1}}}, "binding_to_the_vacancy_eV": {"count": 1, "mean": {"r²SCAN": 0.77, "PBEsol": 0.64, "RPBE": 0.74}, "methods'_agreement_beyond_0.05_eV": {"on_each_member's_sign": {"agree": 1, "disagree": 0}}}, "barrier_eV": {"count": 1, "mean": {"r²SCAN": 1.0, "PBEsol": 0.98, "RPBE": 0.93}, "methods'_agreement_beyond_0.05_eV": {"on_each_member's_sign": {"agree": 1, "disagree": 0}}}, "activation_over_the_host's_own_atom_eV": {"count": 1, "mean": {"r²SCAN": -1.44, "PBEsol": -1.26}, "methods'_agreement_beyond_0.05_eV": {"on_each_member's_sign": {"agree": 1, "disagree": 0}}}}}, "hops": [{"hop": 1, "cell": 1, "between_sites_of": "Ta", "no_barrier": "From both sites the guest relaxed to within 1 Å of one place, so it makes no hop between them.", "no_binding": "The guest's places with and without the vacancy are 1.1 Å apart, so the difference between two sites might count as binding.", "doubts": ["At the start, the guest lies over 1 Å from its place in the hop of the host's own atom."], "substitution_energy_eV": {"r²SCAN": 2.28, "PBEsol": 2.08, "RPBE": 2.02}, "barrier_of_the_host's_own_atom_eV": {"r²SCAN": 1.83, "PBEsol": 1.65, "RPBE": 1.61}, "vacancy's_formation_energy_with_no_guest_eV": {"r²SCAN": 1.97, "PBEsol": 2.22, "RPBE": 1.62}, "in_r²SCAN": {"with_no_vacancy": {"distance_from_the_site_Å": 0.4, "neighbours": {"Si": {"count": 3, "shortest_Å": 2.51, "mean_Å": 2.59}, "Ta": {"count": 6, "shortest_Å": 2.78, "mean_Å": 3.07}}, "charge_e": -0.98, "volume_Å³": 22.0, "moment_μB": 0.0}, "at_the_start": {"neighbours": {"N": {"count": 1, "shortest_Å": 2.24, "mean_Å": 2.24}, "Si": {"count": 2, "shortest_Å": 2.82, "mean_Å": 2.83}, "Ta": {"count": 4, "shortest_Å": 2.79, "mean_Å": 2.94}}, "charge_e": -0.53, "volume_Å³": 22.1, "moment_μB": 0.0, "atoms_near": "N -1.79 1.35 -0.08; Ta 0.56 -2.63 0.72; Ta 2.10 -0.86 -1.62; Si -1.96 -1.35 1.51; Si 2.45 -0.76 1.25; Ta 2.46 1.67 0.28; Ta -0.87 2.89 -1.02; N 1.27 2.21 1.91; Si 0.02 -0.43 -3.24; N -2.96 -1.07 -1.34; Si -0.65 -0.34 3.36; Ta -2.06 -2.80 -0.75; N 2.81 1.11 -1.95"}}}, {"hop": 2, "cell": 1, "between_sites_of": "Ta", "no_barrier": "The guest hardly rests at its start, as its path rises by under 0.05 eV, on the band or in the single points.", "no_binding": "The pair falls from its start with hardly any barrier, so that is no resting place.", "substitution_energy_eV": {"r²SCAN": 2.11, "PBEsol": 2.04, "RPBE": 1.87}, "barrier_of_the_host's_own_atom_eV": {"r²SCAN": 2.17, "PBEsol": 2.18, "RPBE": 1.96}, "vacancy's_formation_energy_with_no_guest_eV": {"r²SCAN": 1.05, "PBEsol": 1.35, "RPBE": 0.87}, "in_r²SCAN": {"with_no_vacancy": {"distance_from_the_site_Å": 0.5, "neighbours": {"N": {"count": 1, "shortest_Å": 2.5, "mean_Å": 2.5}, "Si": {"count": 2, "shortest_Å": 2.58, "mean_Å": 2.67}, "Ta": {"count": 7, "shortest_Å": 2.93, "mean_Å": 3.06}}, "charge_e": -0.65, "volume_Å³": 20.2, "moment_μB": 0.0}, "at_the_start": {"neighbours": {"N": {"count": 1, "shortest_Å": 2.35, "mean_Å": 2.35}, "Si": {"count": 3, "shortest_Å": 2.42, "mean_Å": 2.55}, "Ta": {"count": 3, "shortest_Å": 3.01, "mean_Å": 3.19}}, "charge_e": -0.55, "volume_Å³": 23.1, "moment_μB": 0.0, "atoms_near": "N 0.01 2.06 -1.13; Si -0.78 -2.24 -0.50; Si -1.86 -0.69 1.50; Si -0.25 1.43 2.31; N 1.65 -1.29 2.04; Ta 0.50 0.89 -2.83; Ta 1.00 -2.02 -2.35; N -0.62 -0.81 -3.12; Ta -0.85 3.17 0.44; N 2.42 -2.17 -0.86; Ta 1.91 2.86 -0.98"}}}, {"hop": 3, "cell": 2, "between_sites_of": "Ta", "no_barrier": "The guest hardly rests at its start, as its path rises by under 0.05 eV, on the band or in the single points.", "no_binding": "The guest's places with and without the vacancy are 1.0 Å apart, so the difference between two sites might count as binding.", "substitution_energy_eV": {"r²SCAN": 2.44, "PBEsol": 2.4, "RPBE": 2.19}, "barrier_of_the_host's_own_atom_eV": {"r²SCAN": 1.39, "PBEsol": 1.46, "RPBE": 1.3}, "vacancy's_formation_energy_with_no_guest_eV": {"r²SCAN": 1.2, "PBEsol": 1.54, "RPBE": 0.99}, "in_r²SCAN": {"with_no_vacancy": {"distance_from_the_site_Å": 0.6, "neighbours": {"N": {"count": 1, "shortest_Å": 2.23, "mean_Å": 2.23}, "Si": {"count": 3, "shortest_Å": 2.33, "mean_Å": 2.61}, "Ta": {"count": 6, "shortest_Å": 2.85, "mean_Å": 3.0}}, "charge_e": -0.73, "volume_Å³": 19.6, "moment_μB": 0.0}, "at_the_start": {"neighbours": {"N": {"count": 2, "shortest_Å": 2.13, "mean_Å": 2.19}, "Si": {"count": 3, "shortest_Å": 2.44, "mean_Å": 2.6}, "Ta": {"count": 3, "shortest_Å": 2.89, "mean_Å": 3.2}}, "charge_e": -0.12, "volume_Å³": 20.3, "moment_μB": 0.0, "atoms_near": "N 0.94 -1.73 -0.80; N -0.86 1.83 0.99; Si 0.92 -0.28 2.24; Si -1.62 -0.18 -2.03; Si 0.06 1.54 -2.30; Ta -2.66 0.95 0.60; N 2.86 0.48 -0.90; Ta 2.85 1.25 1.02; Ta -0.38 -2.64 -2.18; Ta 2.76 -1.39 -1.75; N 2.01 2.98 0.20"}}}, {"hop": 4, "cell": 3, "between_sites_of": "Ta", "barrier_eV": {"r²SCAN": 1.0, "PBEsol": 0.98, "RPBE": 0.93}, "end_over_start_eV": {"r²SCAN": 0.8, "PBEsol": 0.73, "RPBE": 0.75}, "substitution_energy_eV": {"r²SCAN": 1.81, "PBEsol": 1.83, "RPBE": 1.55}, "binding_to_the_vacancy_eV": {"r²SCAN": 0.77, "PBEsol": 0.64, "RPBE": 0.74}, "activation_over_the_host's_own_atom_eV": {"r²SCAN": -1.44, "PBEsol": -1.26}, "barrier_of_the_host's_own_atom_eV": {"r²SCAN": 1.68, "PBEsol": 1.61, "RPBE": 1.57}, "log10_of_the_hop's_rate_per_s": {"100 °C": {"r²SCAN": -0.7, "PBEsol": -0.4, "RPBE": 0.4, "spread": 1.1}, "400 °C": {"r²SCAN": 5.6, "PBEsol": 5.8, "RPBE": 6.2, "spread": 0.6}}, "in_r²SCAN": {"with_no_vacancy": {"distance_from_the_site_Å": 0.4, "neighbours": {"Si": {"count": 3, "shortest_Å": 2.47, "mean_Å": 2.64}, "Ta": {"count": 6, "shortest_Å": 2.72, "mean_Å": 3.06}}, "charge_e": -0.86, "volume_Å³": 20.8, "moment_μB": 0.0}, "at_the_start": {"neighbours": {"Si": {"count": 3, "shortest_Å": 2.52, "mean_Å": 2.57}, "Ta": {"count": 5, "shortest_Å": 2.89, "mean_Å": 3.13}}, "charge_e": -0.8, "volume_Å³": 23.1, "moment_μB": 0.0, "atoms_near": "Si 1.86 0.12 1.70; Si -2.18 -1.14 -0.53; Si -0.48 -2.62 0.25; N 1.10 0.73 -2.51; Ta -1.46 0.62 2.41; Ta 2.09 -2.12 0.12; Si -1.48 -0.21 -2.68; N 1.90 2.52 -0.15; Ta 0.08 -1.87 2.57; N -1.36 2.46 1.65; Ta 0.94 2.57 1.78; Ta -0.23 2.16 -2.52"}, "at_the_top": {"neighbours": {"Si": {"count": 2, "shortest_Å": 2.39, "mean_Å": 2.48}, "Ta": {"count": 3, "shortest_Å": 2.8, "mean_Å": 3.04}}, "charge_e": -0.75, "volume_Å³": 23.3, "moment_μB": 0.0, "atoms_near": "Si -1.23 -2.05 -0.18; Si -0.43 -0.96 -2.33; N -0.30 1.79 2.05; Ta -0.37 -0.12 2.77; Ta 0.91 1.50 -2.23; N 0.47 2.85 -0.71; N 2.18 0.01 -2.16; Si -2.52 1.87 -0.17; Si 0.63 -3.15 0.56; N 2.91 1.80 0.22; Si 2.71 -0.64 2.07; Ta 1.96 1.90 2.15; Ta -3.52 -0.52 -0.12"}, "moving_most_across_the_top": "the guest", "at_the_end": {"neighbours": {"Si": {"count": 3, "shortest_Å": 2.36, "mean_Å": 2.54}, "Ta": {"count": 5, "shortest_Å": 2.8, "mean_Å": 3.02}}, "charge_e": -1.02, "volume_Å³": 23.5, "moment_μB": 0.0}, "jump_Å": 2.14, "neighbours_left_behind": 5, "other_atoms_that_moved_over_1_Å": [], "band": [[0.0, 0.0], [0.1, 0.02], [0.4, 0.17], [0.7, 0.45], [1.0, 0.81], [1.3, 0.92], [1.7, 0.78], [2.0, 0.67], [2.0, 0.63], [2.1, 0.6]], "other_bands'_tops_eV": ["0.92"], "moved_with_spin": false, "rise_in_the_cell's_pressure_from_start_to_top_GPa": 0.33, "estimated_change_at_a_relaxed_volume_eV": {"barrier": -0.01}}}], "run_times": ["r²SCAN relaxations and elastic bands in our DFT code, for a hop into a vacancy, 4 runs (109 atoms): 32 to 40 s each on one H200.", "searches for lower electronic states, and single points in r²SCAN, PBEsol and RPBE, in our DFT code, 7 runs (109 to 110 atoms): 40 to 133 s each on one H200.", "a search for paths on the learned potential PET-MAD-S 1.6, 4 runs (109 atoms): 55 to 397 s each on 4 vCPUs (AMD EPYC, Intel Xeon).", "r²SCAN relaxations and elastic bands in our DFT code, for a hop into a vacancy, 4 runs (109 atoms): 376 to 1,157 s each on 16 vCPUs (AMD EPYC 9755, Intel Xeon 6975P-C).", "searches for lower electronic states, and single points in r²SCAN, PBEsol and RPBE, in our DFT code, 4 runs (109 atoms): 45 to 124 s each on one H100.", "r²SCAN relaxations in our DFT code, of a guest on the host's site, 4 runs (110 atoms): 180 to 249 s each on 8 vCPUs (AMD EPYC).", "searches for lower electronic states, and single points in r²SCAN, PBEsol and RPBE, in our DFT code, 4 runs (110 atoms): 1,407 to 2,411 s each on 16 vCPUs (AMD EPYC 9755, Intel Xeon 6975P-C).", "r²SCAN relaxation of an element's crystal in our DFT code, 2 runs (1 atoms): 7 to 11 s each on 8 vCPUs (AMD EPYC).", "PBEsol relaxation of an element's crystal in our DFT code, 2 runs (1 atoms): 7 to 8 s each on 8 vCPUs (AMD EPYC).", "RPBE relaxation of an element's crystal in our DFT code, 2 runs (1 atoms): 7 to 9 s each on 8 vCPUs (AMD EPYC)."]}